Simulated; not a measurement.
{"formula": "Fe2Al", "space_group": "P-3m1", "property": "magnetic ground state among collinear orders", "method": {"name": "r²SCAN", "program": "dft", "known_error": "On metals of V to Ni other than oxides and halides in our tests, it told rightly whether a magnet has a net moment or is an antiferromagnet in 82 of 96, made strong magnets' net moments 14% too large on average, and gave moments to 13 of 22 that have no magnetic order. Its competing phases and elements may have used one too. Put on one zero, their energies agreed within 0.13 meV per atom in nine of ten, but about one magnetic run in fifty ended in another state."}, "notes": ["The moments are spins alone, and a site's is that within a sphere whose radius is about 0.4 of its atom's shortest bond.", "Moments that are too large can reverse the polarisation's sign, as they do in iron.", "In our tests r²SCAN made most magnetic metals' net moments too large, a few by over half. A weak moment can be several times too large, and even a large one may not be real."], "caution": "Some of these results are doubtful; see the notes after them.", "structure": {"cell": {"a": 4.086, "c": 2.556}, "sites": [["Fe", "2d", "1/3", "2/3", 0.3775], ["Al", "1a", 0, 0, 0]], "relaxed_in": "r²SCAN", "starting_structure": "a calculated one from the Alexandria database"}, "values": {"magnetic_order": "ferromagnetic", "kind_of_order_is_decided_in_this_method": true, "net_moment_μB_per_formula_unit": 4.8, "magnetisation_T": 1.51, "site_moments_μB": {"Fe": 2.55, "Al": -0.09}, "spin_polarisation_at_fermi_level_percent": -16, "list_of_orders": [{"order": "parallel spins", "energy_meV_per_magnetic_atom": 0}, {"order": "spins opposed in 1/3 of the Fe–Fe pairs at 2.44 Å and none at 2.56 Å", "energy_meV_per_magnetic_atom": 119}, {"order": "spins opposed in 1/6 of the Fe–Fe pairs at 2.44 Å and half at 2.56 Å", "energy_meV_per_magnetic_atom": 151}, {"order": "spins opposed in half of the Fe–Fe pairs at 2.44 Å and half at 2.56 Å", "energy_meV_per_magnetic_atom": 260}, {"order": "spins opposed in all of the Fe–Fe pairs at 2.44 Å and none at 2.56 Å", "energy_meV_per_magnetic_atom": 491}]}, "ground_state": {"method": "r²SCAN", "program": "dft", "energy_above_hull_meV_per_atom": 0}, "notes_on_the_results": {"notes": ["By their coarse meshes of k-points, the list's energies can be several meV off.", "The polarisation is averaged over about 0.1 eV, and is negative since it favours the minority spin.", "This is the lowest state found from 11 collinear starts. The list's distances and energies, per Fe, are from rougher runs with fewer k-points, on the structure relaxed from parallel spins. With the two compared states relaxed and with the full k-points, the best other state lies 111 meV per Fe higher. The list leaves out further states, from +293 up."]}}